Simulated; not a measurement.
{"formula": "Yb4As3", "space_group": "I-43d", "property": "magnetic ground state among collinear orders", "method": {"name": "r²SCAN+rVV10", "program": "dft", "known_error": "On compounds of Ce, Yb and the actinides in our tests, it told rightly whether a magnet has a net moment or is an antiferromagnet in 29 of 41, and gave moments to 30 of 43 that have no magnetic order. Its competing phases and elements may have used any of our builds. Put on one zero, their energies agreed within 0.13 meV per atom in nine of ten, but about one magnetic run in fifty ended in another state."}, "notes": ["The moments are spins alone, and a site's is that within a sphere whose radius is about 0.4 of its atom's shortest bond.", "The values with spin–orbit coupling rest on a further run, with no atom moved and the spins started along c. All the others leave it out.", "r²SCAN binds trivalent Yb too weakly, by about 0.6 eV for each Yb atom beyond its usual error, and divalent YbCl₂ by 0.4, in our tests against measurement."], "caution": "Some of these results are doubtful; see the notes after them.", "values": {"magnetic_order": "ferromagnetic", "kind_of_order_is_decided_in_this_method": false, "net_moment_μB_per_formula_unit": 0.98, "magnetisation_T": 0.069, "site_moments_μB": {"Yb": [0.25, 0.22]}, "spin_polarisation_at_fermi_level_percent": -98, "with_spin_orbit": {"sizes_of_spin_moments_μB": {"Yb": 0.13}, "net_spin_moment_μB_per_formula_unit": 0.5}, "without_it_on_the_same_k_points": {"sizes_of_spin_moments_μB": {"Yb": 0.24}, "net_spin_moment_μB_per_formula_unit": 0.96}, "list_of_orders": [{"order": "spins opposed in 1/3 of the Yb–Yb pairs at 3.38 Å, 1/4 at 3.77 Å and half at 5.51 Å", "energy_meV_per_magnetic_atom": -4.6}, {"order": "spins opposed in 1/4 of the Yb–Yb pairs at 3.38 Å, 1/4 at 3.77 Å and 1/4 at 5.51 Å", "energy_meV_per_magnetic_atom": -4.0}, {"order": "spins opposed in 1/3 of the Yb–Yb pairs at 3.38 Å, half at 3.77 Å and 2/3 at 5.51 Å", "energy_meV_per_magnetic_atom": -4.0}, {"order": "spins opposed in 1/3 of the Yb–Yb pairs at 3.38 Å, half at 3.77 Å and 1/3 at 5.51 Å", "energy_meV_per_magnetic_atom": -4.0}, {"order": "parallel spins", "energy_meV_per_magnetic_atom": 0}, {"order": "spins opposed in all of the Yb–Yb pairs at 3.38 Å, half at 3.77 Å and none at 5.51 Å", "energy_meV_per_magnetic_atom": 4.6}]}, "structure": {"cell": {"a": 8.698}, "sites": [["Yb", "16c", 0.0684, 0.0684, 0.0684], ["As", "12a", 0.375, 0, 0.25]], "relaxed_in": "r²SCAN+rVV10", "starting_structure": "a calculated one from the Materials Project"}, "measured": ["Measurements find no magnetic order, down to 0.045 K, for the crystal whose published structure has space group R3c (quoted by Fulde et al., arXiv:cond-mat/9504078, 1995)."], "ground_state": {"method": "r²SCAN+rVV10", "program": "dft", "energy_above_hull_meV_per_atom": 0}, "notes_on_the_results": {"notes": ["By their coarse meshes of k-points, the list's energies can be several meV off.", "The polarisation is averaged over about 0.1 eV, and is negative since it favours the minority spin.", "The magnetic order is undecided, since the lowest states are too close to rank with confidence. One of them has a net moment of 0.5 μB per formula unit, and the values are for another. DFT often gives a metal weak moments that the real one lacks, so this one's may not be real.", "This is the lowest state found from 19 collinear starts. The list's distances and energies, per Yb, are from rougher runs with fewer k-points, on the structure relaxed from parallel spins. With the full k-points, and relaxed only where that promised a gain, the best other state lies 0.1 meV per Yb higher. The list leaves out further states, from −4.0 up.", "It isn't a half-metal: the majority spin has a gap of 0.68 eV, but the Fermi level lies 0.12 eV below it. r²SCAN puts ytterbium's filled 4f states too high, which often closes a gap, and then makes its magnetic order and spin polarisation unreliable. In that functional the crystal's electrons nearly fill whole bands, so the real one may well be a semiconductor.", "Spin–orbit coupling takes the ground state's density of states at the Fermi level from 2.07 to 5.44 per eV per atom. So large a change may come from a sharp peak, and is then unreliable.", "Its moment on Yb probably comes from its 4f states lying too high, since divalent Yb has none."]}}